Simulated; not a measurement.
{"film": "amorphous Ga–Zn oxide (Ga:Zn = 2:1)", "defect": "one added H", "method": "Plane-wave PAW DFT in VASP 6.6.1, with the potentials In_d, Ga_d_GW, Zn, O and H, at 450 eV, in a periodic amorphous cell of about 72 metal atoms, made self-consistent at the one k-point (¼, ¼, ¼). Each run begins with a rough one in PBEsol, which in a charged cell gives a BRMIX warning, as it starts from neutral atoms. Every run is a single point at a structure that r²SCAN relaxed in our DFT code, in a cell that a learned potential had quenched. A defect's structure is a minimum from a search about one site. It needn't be the lowest there, nor its charge the stable one. The cell has one defect for about 100 O, and a uniform background cancels any charge. Its O are matched to the perfect film's by the least movement, which also names any vacant site, and a distance from the defect is from the nearest of that site and its H. r²SCAN and LAK are meta-GGAs, and HSE06 is a screened hybrid. A quadrupole coupling, as NMR sees it, is C_Q = eQV_zz/h, where V_zz is the largest principal value in size of the electric field gradient at the nucleus, with the atoms at rest and no spin. η is that tensor's asymmetry, from 0 to 1, and near 1 the sign of C_Q means little. Q is 2.85783 for ²H, −25.58 for ¹⁷O, 772 for ¹¹⁵In, 107 for ⁷¹Ga and 122 for ⁶⁷Zn, in mb (Pyykkö, Mol. Phys. 116, 1328, 2018), the last good to 8%. The cores are frozen, so their polarisation is left out. The atoms described are any H, any hydroxyl's O, the nearest metal to any H on metal and, where electrons are trapped, the nearby metal or pair of metals whose spheres gain most s electrons in r²SCAN. Beside an H, those must also match the metals that hold the electrons in our DFT code. If that leaves no O or no metal, the most changed one is added, which is that within 4 Å whose 1s level the defect moves most, up or down. In, Ga and Zn count as bonded to O within 2.65, 2.35 and 2.5 Å, and to H within 2.45, 2.2 and 2.25, and H to O within 1.3.", "film's_making": "The film is modelled by 8 cubic, periodic and stoichiometric cells of 168 atoms, with no surface and no hydrogen of their own. A learned potential cooled each from a melt, at 10 K/ps from 1,900 to 700 K, at no pressure. r²SCAN relaxed the cells to zero pressure, though a cube keeps a shear stress of about 1 GPa, and aged them: it put a vacancy (neutral, and +2) or a proton at each O, or a hydride beside each metal atom, relaxed, undid that and relaxed again, and kept any form that was over 0.04 eV lower with no O–O or metal–metal bond. A wider search can still find lower ones. A sputtered or ALD film isn't made so, and its structure may differ.", "known_errors": "Against PySCF's r²SCAN with all electrons in 11 small molecules, the gradients at In, Ga and Zn were on average 10 to 12% too small with the usual potentials, and 2 to 4% with semicore ones, which free the next s and p shells. With either they were about 4% too small at O, and 3% too large at H. In four cells of amorphous InGaZnO₄, semicore potentials raised In's by 10%, Ga's by 9% and Zn's by 4%. No value here is corrected for that. In five defects' cells with the usual potentials, a cutoff of 600 eV or four k-points moved an element's in r²SCAN by under 1% on average. No larger cell was tried, and no second code has repeated a film.", "lab_check": "Against seven measured couplings of Zn, Ga and O in crystalline oxides and hydroxides, r²SCAN's median miss was 20%, which misses our bar of 15%, LAK's 20% and HSE06's 18%. r²SCAN's were 20 to 26% too small at three Ga, 43% at the one Zn, and up to 17% too large at three O. With semicore potentials, which we tried afterwards, its median miss was 18%. We found none at In or H, or in a film.", "series": "Quadrupole couplings: added H atoms in amorphous Ga–Zn oxide (Ga:Zn = 2:1)", "cell": {"name": "cell 8, site 160", "atoms_with_no_defect": "Ga48 Zn24 O96", "side_Å": 12.94, "film's_density_g/cm³": 5.08}, "charge": "−1", "hydrogen_is": "H on metal", "atoms_within_4_Å_of_the_defect_or_described_below,_by_their_numbers_in_this_cell,_xyz_in_Å": "H 168: 0.00 0.00 0.00; Ga 34: 1.09 -0.94 0.74; Zn 69: 0.08 1.79 1.11; Ga 19: -0.68 1.34 -1.79; O 91: 1.68 0.75 1.51; O 100: -1.24 2.13 -0.22; O 166: -0.01 -0.27 -2.46; O 107: 0.58 -2.50 -0.39; O 78: -2.12 -1.51 0.20; O 112: 0.14 -1.36 2.51; Ga 41: -0.12 -2.07 -2.00; O 160: 0.99 2.15 -1.85; O 98: 2.78 -0.59 -1.22; Ga 33: 2.07 0.73 -2.22; Zn 49: -1.65 -1.97 2.03; O 167: -0.66 1.58 2.97; O 134: 2.46 -2.15 1.37; Ga 31: -3.78 -0.60 0.34; Ga 15: -3.03 2.43 -0.17; Ga 0: 3.32 1.49 1.42; Zn 62: -0.30 -0.04 3.94", "about_this_form": ["This form came from a search for H on metal, which usually isn't the lowest at this charge: in r²SCAN a hydroxyl beside a metal–metal bond is often lower.", "The film doesn't go back once this defect is undone, so its changes include a lasting rearrangement."], "nuclei": [{"nucleus": "²H of atom 168", "is": "an H on metal", "neighbours_(and_how_many_O_each_metal_has)": "Ga at 1.61 Å (4 O), Zn at 2.11 Å (4 O); nearest O at 2.38 and 2.47 Å", "C_Q_MHz": {"r²SCAN": 0.064, "LAK": 0.067, "HSE06": 0.065}, "η": {"r²SCAN": 0.25, "LAK": 0.26, "HSE06": 0.25}}, {"nucleus": "¹⁷O of atom 112", "is": "the most changed O within 4 Å", "neighbours_(and_how_many_O_each_metal_has)": "Ga at 1.91 Å (4 O), Zn at 1.96 Å (4 O), Zn at 1.99 Å (4 O), Ga at 2.06 Å (4 O)", "from_the_defect_Å": 2.86, "in_the_perfect_film": "Ga at 1.85 Å (4 O), Zn at 1.91 Å (4 O), Zn at 1.94 Å (4 O)", "moved_from_there_Å": 0.25, "in_the_perfect_film_in_r²SCAN": {"C_Q_MHz": 4.93, "η": 0.43}, "C_Q_MHz": {"r²SCAN": 2.71, "LAK": 2.59, "HSE06": 2.79}, "η": {"r²SCAN": 0.32, "LAK": 0.32, "HSE06": 0.34}}, {"nucleus": "⁷¹Ga of atom 34", "is": "the nearest metal to an H on metal", "neighbours": "O at 1.94, 1.95, 1.99 and 2.06 Å; H at 1.61 Å; nearest metal Ga at 2.77 Å", "from_the_defect_Å": 1.61, "in_the_perfect_film": "O at 1.80, 1.83, 1.88 and 1.92 Å; nearest metal Ga at 2.90 Å", "moved_from_there_Å": 1.05, "in_the_perfect_film_in_r²SCAN": {"C_Q_MHz": 29.5, "η": 0.58}, "C_Q_MHz": {"r²SCAN": 36.0, "LAK": 36.3, "HSE06": 36.9}, "η": {"r²SCAN": 0.65, "LAK": 0.66, "HSE06": 0.66}}], "other_atoms_within_4_Å": {"columns": "the atom (and its neighbours), its distance from the defect in Å, C_Q in MHz in the perfect film in r²SCAN, the same here in r²SCAN, LAK and HSE06, and η here in r²SCAN", "rows": ["Zn 69 (4 O and 1 H, was 4 O) 2.11 24.1 -23.5 -23.8 -24.4 0.39", "Ga 19 (4 O) 2.34 16.9 22.9 23.0 23.8 0.28", "O 91 (Ga2Zn) 2.38 4.72 3.42 3.14 3.60 0.41", "O 100 (Ga2Zn) 2.47 5.33 5.42 4.99 5.63 0.12", "O 166 (Ga3) 2.48 4.86 -4.47 -4.23 -4.64 0.80", "O 107 (Ga2Zn) 2.59 4.05 3.39 3.12 3.49 0.85", "O 78 (Ga2Zn) 2.61 2.57 2.94 2.79 3.05 0.66", "Ga 41 (4 O) 2.88 14.7 17.9 17.9 18.5 0.66", "O 160 (Ga2Zn) 3.00 4.68 4.43 4.11 4.63 0.29", "O 98 (Ga2, was Ga3) 3.10 5.94 5.24 4.94 5.42 0.88", "Ga 33 (5 O) 3.13 -18.4 -24.2 -24.2 -25.2 0.90", "Zn 49 (4 O) 3.28 31.6 29.6 30.3 30.0 0.54", "O 167 (GaZn3, was GaZn2) 3.43 4.06 3.32 3.08 3.48 0.92", "O 134 (Ga2Zn, was Ga2) 3.54 5.05 3.52 3.42 3.62 0.63", "Ga 31 (5 O) 3.84 14.9 19.2 19.3 19.9 0.93", "Ga 15 (4 O) 3.89 -7.6 9.4 9.3 9.7 0.88", "Ga 0 (4 O, was 5 O) 3.90 -9.7 10.0 10.3 10.5 0.51", "Zn 62 (4 O) 3.95 10.9 11.2 11.3 11.2 0.56"]}, "run_times": ["r²SCAN ground state, with core levels and field gradients, in VASP, 2 runs (168 to 169 atoms): 604 to 736 s each on 16 vCPUs (AMD EPYC, Intel Xeon).", "LAK ground state, with core levels and field gradients, in VASP (169 atoms): 659 s on 16 vCPUs (Intel Xeon).", "HSE06 ground state, with core levels and field gradients, in VASP (169 atoms): 3,577 s on 16 vCPUs (Intel Xeon)."]}